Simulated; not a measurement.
{"formula": "BaCa2Rh", "space_group": "Cmcm", "property": "Bader charges", "method": {"name": "r²SCAN, with Bader's analysis of the density", "program": "our DFT code", "known_error": "In our tests on over 100 crystals, our DFT code's and VASP's mean charges of an element differed by 0.01 e in the median, and by about 0.3 e at most, in perchlorates, where our DFT code's match a calculation with all the electrons."}, "notes": ["A Bader charge is not an oxidation state: in a salt it's usually smaller, and in an alloy it also counts how the atoms share the space.", "Our own script averages the atoms' charges, and gives any maximum of the density on a bond between two like atoms of a non-metal or metalloid to those atoms.", "Electrons between the atoms, as in an electride, count as an atom's unless the density has a maximum there."], "structure": {"cell": {"a": 4.163, "b": 13.421, "c": 9.795}, "sites": [["Ba", "4c", 0, 0.0816, 0.25], ["Ca", "8f", 0, 0.3409, 0.0749], ["Rh", "4c", 0, 0.7488, 0.25]], "relaxed_in": "r²SCAN", "starting_structure": "a calculated one from the Alexandria database"}, "values": {"mean_charges_e": {"Ba": 0.77, "Ca": 0.89, "Rh": -2.56}, "mean_basin_volumes_Å3": {"Ba": 37.2, "Ca": 25.6, "Rh": 48.4}}, "ground_state": {"method": "r²SCAN", "program": "our DFT code", "energy_above_hull_meV_per_atom": 43, "magnetic_order": "none"}, "run_times": {"this_property": ["Our DFT code, r²SCAN single point with Bader charges (8 atoms, 400 k-points): 29 s on 4 vCPUs (AMD EPYC)."]}}